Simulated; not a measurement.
{"formula": "LiBaAgSiS4", "space_group": "I-4", "property": "refractive index and optical absorption", "method": {"name": "r²SCAN by independent particles, moved to HSE06's gap, without excitons, local fields, phonons or spin–orbit coupling", "program": "dft", "known_error": "In our tests on 54 crystals with direct gaps over 1.2 eV, it missed the refractive index measured below the gap by 3% on average, while Abbe numbers were about a quarter too high, and absorption near the edge was often only half the measured."}, "notes": ["The onsets share the error of HSE06's gap. In our tests on 80 compounds of Cu or Ag, HSE06 missed the measured gap by 0.35 eV on average, and was usually too narrow.", "Coordinates of k are in the reciprocal axes of the conventional cell.", "The remaining notes are on the crystal's structure and ground state.", "r²SCAN puts Cu's and Ag's filled d levels too high, so such a compound's gap is typically 0.6 to 1.1 eV too narrow, and can close."], "structure": {"cell": {"a": 6.66, "c": 8.102}, "sites": [["Li", "2a", 0, 0, 0], ["Ag", "2b", 0, 0, 0.5], ["Ba", "2c", 0, 0.5, 0.25], ["Si", "2d", 0, 0.5, 0.75], ["S", "8g", 0.1776, 0.3073, 0.9009]], "relaxed_in": "r²SCAN", "starting_structure": "a calculated one from the Open Quantum Materials Database"}, "values": {"refractive_index_at_long_wavelengths": 2.21, "electronic_permittivity": 4.89, "refractive_index_at_589_nm": 2.3, "refractive_index_at_589_nm_by_polarisation": {"across c": 2.32, "along c": 2.25}, "birefringence_at_long_wavelengths": 0.063, "birefringence_at_589_nm": 0.073, "abbe_number": 20, "onset_of_direct_absorption_at_1_per_μm_eV": 4.0, "onset_above_band_gap_eV": 1.0, "onset_of_direct_absorption_at_10_per_μm_eV": 4.17, "direct_absorption_at_589_nm_per_μm": 0, "efficiency_of_an_ideal_solar_cell_0.5_μm_thick_by_direct_absorption_percent": 0.3}, "ground_state": {"method": "r²SCAN", "program": "dft", "energy_above_hull_meV_per_atom": 0, "magnetic_order": "none"}, "notes_on_the_results": {"notes": ["Every transition is moved up by 0.63 eV, which makes the least direct gap 3.00 eV, as in HSE06. That is also its band gap.", "The transition across r²SCAN's least direct gap, at the zone-boundary point k = (0, 0, 1), is forbidden or nearly so: its Kane energy 2|p|²/m is under 0.01 eV. The first transition at that point whose mean Kane energy is 1 eV or more lies 1.59 eV higher.", "Direct absorption that is under 1 per μm, but can still matter in a thick piece, begins at the least direct gap of 3.00 eV.", "The polarisations' onsets lie close together: their spread, from where one reaches 1 per μm to where all do, is 0.04 eV.", "Up to 10 eV, the mean ε₂, smoothed by 0.1 eV, has a peak of 8.1 at 7.7 eV.", "Sunlight (AM1.5G) offers 1.8 mA/cm² above the band gap of 3.00 eV, of which a film 500 nm thick on a mirror, with no reflection at its front, absorbs 0.1. With only the radiative loss of a perfect absorber with that gap, a film's efficiency would be 0.3%."]}, "run_times": {"this_property": ["HSE06 single point with band energies (8 atoms, 4×4×4 k-mesh, bands at 1 k-point): 15 s on 16 vCPUs (Intel Xeon).", "r²SCAN single point with independent-particle optics (8 atoms, 108 k-points, 70 bands, k·p interpolation between the k-points): 47 s on 4 vCPUs (Intel Xeon).", "r²SCAN single point with independent-particle optics (8 atoms, 108 k-points, 1 k-point for the optics, 19 empty bands): 18 s on 4 vCPUs (Intel Xeon).", "Together these used 8.3 vCPU-minutes."]}}